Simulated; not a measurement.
{"formula": "LaNbO4", "space_group": "C2/c", "property": "refractive index and optical absorption", "method": {"name": "r²SCAN by independent particles, moved to HSE06's gap, without excitons, local fields, phonons or spin–orbit coupling", "program": "dft", "known_error": "In our tests on 54 crystals with direct gaps over 1.2 eV, it missed the refractive index measured below the gap by 3% on average, while Abbe numbers were about a quarter too high, and absorption near the edge was often only half the measured."}, "notes": ["r²SCAN misplaces the f levels of La, so the transitions from or to them are unreliable.", "The onsets share the error of HSE06's gap. In our tests on 35 oxides of early transition metals to which it gave over 4 eV, HSE06's gap was always wider than the measured one, mostly an edge of absorption, by 1.0 eV on average.", "Coordinates of k are in the reciprocal axes of the conventional cell.", "The remaining notes are on the crystal's structure and ground state.", "In a wide-gap oxide of Ti, V, Nb, Ta, Mo or W, the gap in r²SCAN is typically 0 to 15% below the measured edge of absorption, by our tests."], "structure": {"cell": {"a": 7.4, "b": 11.562, "c": 5.24, "beta": 131.51}, "sites": [["La", "4e", 0, 0.1287, 0.25], ["Nb", "4e", 0, 0.6069, 0.25], ["O", "8f", 0.1496, 0.2949, 0.6601], ["O", "8f", 0.2385, 0.4665, 0.1791]], "relaxed_in": "r²SCAN", "starting_structure": "a measured one from the Crystallography Open Database"}, "values": {"refractive_index_at_long_wavelengths": 2.08, "electronic_permittivity": 4.32, "refractive_index_at_589_nm": 2.12, "refractive_index_at_589_nm_by_polarisation": {"along b": 2.08, "nearly perpendicular to the bc plane": 2.12, "at 9° from c": 2.17}, "birefringence_at_long_wavelengths": 0.081, "birefringence_at_589_nm": 0.09, "abbe_number": 36, "onset_of_direct_absorption_at_1_per_μm_eV": 5.46, "onset_above_band_gap_eV": 0.09, "onset_of_direct_absorption_at_10_per_μm_eV": 5.73, "direct_absorption_at_589_nm_per_μm": 0, "efficiency_of_an_ideal_solar_cell_0.5_μm_thick_by_direct_absorption_percent": 0.0}, "measured": ["The measured optical gap is 4.35 eV, from a fit that allows for excitons, at an unstated temperature, by diffuse reflectance, on a powder, taken here to be of the form with space group C2/c (Garg et al., arXiv:2401.13477, 2024).", "A measured optical gap includes the effect of vibrations, which usually narrow it, by as much as 1 eV in the widest gaps. The exciton's binding lowers it too, and only some calculations include that. It can lie above a calculated one where the gap is indirect or forbidden, or where it is read from a Tauc plot, which depends on the kind of transition that is assumed.", "Measured: refractive index 2.094 (fergusonite, single crystal, middle principal value).", "Measured: refractive index 2.105 (at 589 nm, middle principal value).", "Measured: refractive index 2.187 (fergusonite, single crystal, greatest principal value).", "Measured: refractive index 2.087 (at 589 nm, least principal value).", "Measured: refractive index 2.2 (at 589 nm, greatest principal value)."], "ground_state": {"method": "r²SCAN", "program": "dft", "energy_above_hull_meV_per_atom": 0, "magnetic_order": "none"}, "notes_on_the_results": {"notes": ["Every transition is moved up by 1.03 eV, which makes the least direct gap 5.43 eV, as in HSE06. The band gap in HSE06 is 5.37 eV, and without phonons nothing is absorbed between the two.", "The transition across r²SCAN's least direct gap, at the zone-boundary point k = (0, 1, 0), is weak: its Kane energy 2|p|²/m is 0.94 eV, as a mean over polarisations. The first transition at that point whose mean Kane energy is 1 eV or more lies 0.98 eV higher.", "Some polarisation reaches 1 per μm at 5.43 eV, and at 5.72 eV all of them do, a spread of 0.29 eV.", "Up to 12 eV, the mean ε₂, smoothed, has peaks of 5.8 at 6.5 eV and 6.7 at 9.8 eV."]}, "run_times": {"this_property": ["HSE06 single point with band energies (12 atoms, 32 k-points, bands at 6 k-points): 59 s on 16 vCPUs (Intel Xeon).", "r²SCAN single point with independent-particle optics, 2 runs (12 atoms, 96 k-points): 15 s (1 k-point for the optics, 56 empty bands) and 3.2 min (71 empty bands) on 4 vCPUs (Intel Xeon).", "Together these used 30 vCPU-minutes."]}}